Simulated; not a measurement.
{"formula": "Bi2Fe4O9", "space_group": "Pbam", "property": "Raman spectrum", "method": {"name": "harmonic modes at Γ, from force constants by displacements in r²SCAN+U, and Raman tensors by perturbation theory in PBEsol, with Placzek's formula for a powder's areas at 532 nm and 300 K, off resonance", "program": "The DFT code, with our own scripts for the modes, their symmetries and their areas", "known_error": "In our tests on 11 magnets with a gap, ten of them with a U, half of 62 measured Raman lines were met within 1.2%, and nine in ten within 3.8%."}, "notes": ["Strongest means of largest area. Widths aren't calculated, and a narrow line may stand taller.", "At third order the DFT code takes a magnet only in a GGA without a U, whose gap is usually far too narrow, and the response may then be several times too large. So the lines' areas, the permittivity and any longitudinal frequency are unsettled, and nothing that rests on them counts as a value.", "Only a few kinds of bond are examined in naming a mode's motion, so it may also stretch others.", "The magnetic order has less symmetry than the atoms, and the modes are averaged over its domains, so any splitting that it causes is left out.", "Scattering by magnons is left out.", "The vibrations are calculated without spin–orbit coupling, which can shift them with such heavy atoms.", "The remaining notes are on the crystal's structure and ground state.", "A non-collinear magnetic order, of which none was calculated, may be lower.", "In our tests on oxides, the gap in r²SCAN with a U missed measured ones by 0.5 eV on average, and was about as often too wide as too narrow.", "r²SCAN+U can choose the wrong magnetic order, or give one to a crystal that really has none."], "caution": "Some of these results are doubtful; see the notes after them.", "values": {"lines_allowed_by_symmetry": 42, "strongest_line_cm-1": null, "strongest_line_percent_of_area": null, "strongest_line_efficiency_1e-9_per_cm_per_sr": null, "total_efficiency_1e-9_per_cm_per_sr": null, "lines": [{"frequency_cm-1": 60, "symmetry": "B3g", "area_percent_of_strongest": null, "kinetic_energy_and_motion": "Bi 86%"}, {"frequency_cm-1": 64, "symmetry": "B2g", "area_percent_of_strongest": null, "kinetic_energy_and_motion": "Bi 88%"}, {"frequency_cm-1": 83, "symmetry": "Ag", "area_percent_of_strongest": null, "kinetic_energy_and_motion": "Bi 89%"}, {"frequency_cm-1": 90, "symmetry": "Ag", "area_percent_of_strongest": null, "kinetic_energy_and_motion": "Bi 97%"}, {"frequency_cm-1": 92, "symmetry": "B1g", "area_percent_of_strongest": null, "kinetic_energy_and_motion": "Bi 80%, O 17%"}, {"frequency_cm-1": 113, "symmetry": "B1g", "area_percent_of_strongest": null, "kinetic_energy_and_motion": "Bi 90%"}, {"frequency_cm-1": 129, "symmetry": "B3g", "area_percent_of_strongest": null, "kinetic_energy_and_motion": "O 52%, Fe 45%"}, {"frequency_cm-1": 160, "symmetry": "B2g", "area_percent_of_strongest": null, "kinetic_energy_and_motion": "Fe 88%"}, {"frequency_cm-1": 172, "symmetry": "B2g", "area_percent_of_strongest": null, "kinetic_energy_and_motion": "O 52%, Fe 47%"}, {"frequency_cm-1": 184, "symmetry": "B3g", "area_percent_of_strongest": null, "kinetic_energy_and_motion": "Fe 86%"}, {"frequency_cm-1": 206, "symmetry": "B3g", "area_percent_of_strongest": null, "kinetic_energy_and_motion": "Fe 67%, O 30%"}, {"frequency_cm-1": 206, "symmetry": "B1g", "area_percent_of_strongest": null, "kinetic_energy_and_motion": "Fe 69%, O 22%"}, {"frequency_cm-1": 207, "symmetry": "B2g", "area_percent_of_strongest": null, "kinetic_energy_and_motion": "Fe 61%, O 37%"}, {"frequency_cm-1": 211, "symmetry": "Ag", "area_percent_of_strongest": null, "kinetic_energy_and_motion": "Fe 78%, O 21%"}, {"frequency_cm-1": 219, "symmetry": "B1g", "area_percent_of_strongest": null, "kinetic_energy_and_motion": "O 84%"}, {"frequency_cm-1": 227, "symmetry": "Ag", "area_percent_of_strongest": null, "kinetic_energy_and_motion": "O 83%"}, {"frequency_cm-1": 281, "symmetry": "Ag", "area_percent_of_strongest": null, "kinetic_energy_and_motion": "O 80%, Fe 18%"}, {"frequency_cm-1": 296, "symmetry": "B2g", "area_percent_of_strongest": null, "kinetic_energy_and_motion": "Fe 61%, O 34%"}, {"frequency_cm-1": 304, "symmetry": "B1g", "area_percent_of_strongest": null, "kinetic_energy_and_motion": "O 65%, Fe 32%"}, {"frequency_cm-1": 307, "symmetry": "B3g", "area_percent_of_strongest": null, "kinetic_energy_and_motion": "Fe 74%, O 21%"}, {"frequency_cm-1": 321, "symmetry": "Ag", "area_percent_of_strongest": null, "kinetic_energy_and_motion": "O 83%, Fe 16%"}, {"frequency_cm-1": 325, "symmetry": "B3g", "area_percent_of_strongest": null, "kinetic_energy_and_motion": "O 98%; stretches Fe–O"}, {"frequency_cm-1": 332, "symmetry": "Ag", "area_percent_of_strongest": null, "kinetic_energy_and_motion": "Fe 62%, O 35%"}, {"frequency_cm-1": 337, "symmetry": "B2g", "area_percent_of_strongest": null, "kinetic_energy_and_motion": "O 86%; stretches Fe–O"}, {"frequency_cm-1": 364, "symmetry": "B1g", "area_percent_of_strongest": null, "kinetic_energy_and_motion": "Fe 79%, O 19%"}, {"frequency_cm-1": 371, "symmetry": "Ag", "area_percent_of_strongest": null, "kinetic_energy_and_motion": "Fe 90%"}, {"frequency_cm-1": 377, "symmetry": "B1g", "area_percent_of_strongest": null, "kinetic_energy_and_motion": "Fe 81%, O 18%"}, {"frequency_cm-1": 392, "symmetry": "B3g", "area_percent_of_strongest": null, "kinetic_energy_and_motion": "O 94%; stretches Fe–O"}, {"frequency_cm-1": 427, "symmetry": "B1g", "area_percent_of_strongest": null, "kinetic_energy_and_motion": "O 95%"}, {"frequency_cm-1": 429, "symmetry": "B2g", "area_percent_of_strongest": null, "kinetic_energy_and_motion": "O 90%; stretches Fe–O"}, {"frequency_cm-1": 431, "symmetry": "Ag", "area_percent_of_strongest": null, "kinetic_energy_and_motion": "O 92%; stretches Fe–O"}, {"frequency_cm-1": 448, "symmetry": "B2g", "area_percent_of_strongest": null, "kinetic_energy_and_motion": "O 96%; stretches Fe–O"}, {"frequency_cm-1": 468, "symmetry": "B3g", "area_percent_of_strongest": null, "kinetic_energy_and_motion": "O 97%; stretches Fe–O"}, {"frequency_cm-1": 516, "symmetry": "B1g", "area_percent_of_strongest": null, "kinetic_energy_and_motion": "O 96%"}, {"frequency_cm-1": 537, "symmetry": "B1g", "area_percent_of_strongest": null, "kinetic_energy_and_motion": "O 95%; stretches Fe–O"}, {"frequency_cm-1": 546, "symmetry": "Ag", "area_percent_of_strongest": null, "kinetic_energy_and_motion": "O 96%; stretches Fe–O"}, {"frequency_cm-1": 563, "symmetry": "B3g", "area_percent_of_strongest": null, "kinetic_energy_and_motion": "O 88%; stretches Fe–O"}, {"frequency_cm-1": 570, "symmetry": "B2g", "area_percent_of_strongest": null, "kinetic_energy_and_motion": "O 91%; stretches Fe–O"}, {"frequency_cm-1": 651, "symmetry": "Ag", "area_percent_of_strongest": null, "kinetic_energy_and_motion": "O 93%; stretches Fe–O"}, {"frequency_cm-1": 675, "symmetry": "B1g", "area_percent_of_strongest": null, "kinetic_energy_and_motion": "O 92%; stretches Fe–O"}, {"frequency_cm-1": 728, "symmetry": "Ag", "area_percent_of_strongest": null, "kinetic_energy_and_motion": "O 94%; stretches Fe–O"}, {"frequency_cm-1": 745, "symmetry": "B1g", "area_percent_of_strongest": null, "kinetic_energy_and_motion": "O 93%; stretches Fe–O"}], "optical_modes_by_where_symmetry_allows_them": {"Raman": "12Ag + 12B1g + 9B2g + 9B3g", "infrared": "8B1u + 14B2u + 14B3u", "neither Raman nor infrared": "9Au"}, "mean_electronic_permittivity_in_PBEsol": null}, "structure": {"cell": {"a": 8.036, "b": 8.462, "c": 6.036}, "sites": [["Bi", "4g", 0.1796, 0.3245, 0], ["Fe", "4e", 0, 0, 0.2592], ["Fe", "4h", 0.1474, 0.6638, 0.5], ["O", "2d", 0, 0.5, 0.5], ["O", "4g", 0.1503, 0.0692, 0], ["O", "4h", 0.134, 0.0931, 0.5], ["O", "8i", 0.1304, 0.7938, 0.2415]], "relaxed_in": "r²SCAN+U (U = 2.5 eV on Fe)", "starting_structure": "a measured one from the Crystallography Open Database"}, "ground_state": {"method": "r²SCAN+U", "program": "dft", "energy_above_hull_meV_per_atom": 0, "magnetic_order": "antiferromagnetic"}, "notes_on_the_results": {"notes": ["By the unsettled areas, the line of largest area, at 546 cm⁻¹ and of symmetry Ag, has an efficiency of 12989 × 10⁻⁹ per cm and steradian, and 32% of the area of all the lines. Together, they have 40240 × 10⁻⁹ per cm and steradian.", "In the vibration at 546 cm⁻¹, with the largest move of an atom taken as 0.1 Å, the first-order changes of length include −0.02 to +0.07 Å for Fe–O (1.82 to 2.06 Å long, and changing most at 2.06) and −0.08 to +0.02 Å for Bi–O (2.13 to 2.48 Å long, and changing most at 2.17).", "With a least direct gap of only 0.58 eV in PBEsol, the Raman strengths are rough, and in our test a gap of 1.2 eV gave ZnO the wrong strongest line. They grow fast as a gap narrows, so any error in the gap shows in them, and a laser of 2.33 eV that is near the real gap, or above it, gives other strengths, by resonance.", "A separate calculation of its harmonic spectrum, by frozen waves, found no imaginary mode at its own wavevectors.", "The remaining notes are on the crystal's structure and ground state.", "In its magnetic order, a distortion shifts atoms by up to 0.01 Å, which is averaged out in the structure that is given."]}, "run_times": {"this_property": ["r²SCAN+U finite-difference Γ-point phonons with their ground state (60 atoms, 24 k-points, spin-polarised): 4.6 h on 16 vCPUs (AMD EPYC).", "PBEsol single point, 2 runs (60 atoms, spin-polarised): 24 s (16 k-points) and 72 s (54 k-points) on 16 vCPUs (AMD EPYC).", "PBEsol DFPT Raman tensors and χ⁽²⁾ with their ground state (60 atoms, 3×3×3 k-mesh, 4×4×4 k-mesh for the field's response in a reduced basis, spin-polarised): 1.8 h on 32 vCPUs (AMD EPYC).", "PBEsol single point with band energies, 2 runs (60 atoms, 54 k-points, spin-polarised): 72 s (bands at 11 k-points) and 2.4 min (bands at 52 k-points) on 16 vCPUs (AMD EPYC).", "Together these used 132 vCPU-hours."]}}